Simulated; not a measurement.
{"formula": "Sn2SeS", "space_group": "P2_1/m", "property": "relaxed structure and formation energy", "method": {"name": "r²SCAN+rVV10", "program": "dft", "known_error": "On layered crystals in our tests, it missed measured formation enthalpies by 0.08 eV per atom and volumes by 1.9% on average. Its competing phases and elements may have used any of our builds. Put on one zero, their energies agreed within 0.13 meV per atom in nine of ten, but about one magnetic run in fifty ended in another state."}, "notes": ["A learned potential took the relaxation's first steps, and DFT finished it. No distortion of lower symmetry was looked for, except any that an order of spins or orbitals brings, so the crystal may be unstable against one.", "The values with spin–orbit coupling rest on a further run, with no atom moved. All the others leave it out.", "The hull is built from a list of measured and predicted phases of these elements, in the same method. Most of those were relaxed by a learned potential and then loosely by DFT, which in a few left the potential's cell as it was.", "A label such as Sn1 counts that element's sites, in the structure's order.", "The formation energy is relative to grey Sn, trigonal Se and orthorhombic S₈."], "caution": "Some of these results are doubtful; see the notes after them.", "structure": {"cell": {"a": 4.536, "b": 4.039, "c": 11.308, "beta": 90.18}, "sites": [["Sn", "2e", 0.1095, 0.25, 0.3748], ["Sn", "2e", 0.3598, 0.25, 0.8895], ["Se", "2e", 0.4822, 0.25, 0.6506], ["S", "2e", 0.011, 0.25, 0.1445]], "relaxed_in": "r²SCAN+rVV10", "before_relaxation": {"source": "a calculated one from the Open Quantum Materials Database", "space_group": "P2_1/m", "cell": {"a": 4.519, "b": 4.107, "c": 11.534, "beta": 90.21}, "sites": [["Sn", "2e", 0.1038, 0.25, 0.3739], ["Sn", "2e", 0.3631, 0.25, 0.8845], ["Se", "2e", 0.4766, 0.25, 0.6476], ["S", "2e", 0.0163, 0.25, 0.146]]}}, "values": {"formation_energy_eV_per_atom": -0.496, "energy_above_hull_meV_per_atom": 4, "cohesive_energy_eV_per_atom": 3.67, "band_gap_eV": 0.78, "gap_is_direct": false, "least_direct_gap_eV": 1.22, "density_g_per_cm3": 5.59, "volume_Å3_per_atom": 25.9, "magnetic_order": "none", "formation_energy_with_spin_orbit_eV_per_atom": -0.486, "band_gap_with_spin_orbit_eV": 0.76, "least_direct_gap_with_spin_orbit_eV": 1.2, "dimensions_of_bonding": 2, "is_polar": false, "nearest_neighbours_Å": {"Sn–S": 2.64, "Sn–Se": 2.76}, "neighbours": {"Sn1": "1 S at 2.64 Å and 4 Se (2 at 2.76 and 2 at 3.37 Å) [SnSSe₂ trigonal pyramid; 1 more Se at 3.54 Å]", "Sn2": "3 S (2 at 2.66 and 1 at 3.29 Å) and 1 Se at 2.76 Å [SnS₂Se trigonal pyramid; 2 more S at 3.52 Å]", "Se": "5 Sn (3 at 2.76 and 2 at 3.37 Å)", "S": "4 Sn (1 at 2.64, 2 at 2.66 and 1 at 3.29 Å)"}, "shortest_distances_of_other_pairs_Å": {"Sn–Sn": 3.45}, "lowest_mixture_of_other_formulas": [{"formula": "SnS", "space_group": "Pnma", "share_of_atoms": 0.5, "formation_energy_eV_per_atom": -0.522, "structure_is_from": "the Materials Project"}, {"formula": "SnSe", "space_group": "Pnma", "share_of_atoms": 0.5, "formation_energy_eV_per_atom": -0.478, "structure_is_from": "the Materials Project"}], "energy_above_that_mixture_meV_per_atom": 4}, "notes_on_the_results": {"notes": ["Through its 4 Se and 1 S, Sn1 shares edges with 6 Sn, and corners with 7 Sn (Sn–Se/S–Sn 104 to 165°). Through its 1 Se and 3 S, Sn2 shares edges with 4 Sn, and corners with 5 Sn (Sn–S/Se–Sn 99 to 142°).", "The strongest bonds, judged by their lengths, form layers, and the shortest contact between those is Sn–S at 3.29 Å.", "Another structure of this formula, one from the Materials Project in space group Pmc2_1, lies 1 meV per atom above the crystal, which counts as a tie, and has nearly the same volume.", "No moments survive from a start with parallel spins.", "The band gap is indirect, from the zone-boundary point k = (0.5, 0, −0.5) to a point near k = (0, 0.33, 0). The least direct gap lies at a point near k = (0, 0.31, 0). Here k is in the reciprocal axes of the conventional cell.", "At its size, the gap in r²SCAN+rVV10 is typically 20 to 40% too narrow, by our tests, and can be under half the real one."]}, "run_times": {"relaxation_and_ground_state": ["The learned potential PET-MAD, first guess at the structure, which DFT may not use (8 atoms): 15 s on 4 vCPUs (AMD EPYC).", "r²SCAN+rVV10 single point, 2 runs (8 atoms): 6 s (60 k-points) and 13 s (50 k-points, spin-polarised) on 4 vCPUs (AMD EPYC).", "r²SCAN+rVV10 relaxation (8 atoms, 50 k-points, 11 steps): 31 s on 4 vCPUs (AMD EPYC).", "r²SCAN+rVV10 relaxation (8 atoms, 192 k-points, 9 steps): 19 s on 16 vCPUs (AMD EPYC).", "r²SCAN+rVV10 single point with band energies (8 atoms, 100 k-points, bands at 192 k-points): 7 s on 16 vCPUs (AMD EPYC).", "r²SCAN+rVV10 single point with band energies (8 atoms, 100 k-points, bands at 35 k-points): 11 s on 4 vCPUs (AMD EPYC).", "r²SCAN+rVV10+SOC single point with band energies (8 atoms, 60 k-points, bands at 15 k-points): 17 s on 16 vCPUs (AMD EPYC).", "Together these used 17 vCPU-minutes."]}}